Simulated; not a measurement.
{"formula": "VFe3Ni12", "space_group": "P4/mmm", "property": "altermagnetism and spin splitting", "method": {"name": "r²SCAN", "program": "dft", "known_error": "Its classing of a given order agreed with a second analysis for all 137 antiferromagnets in our tests, so it is as sure as the calculated order and structure."}, "notes": ["The remaining notes are on the crystal's structure and ground state.", "r²SCAN puts the magnetic metals Cr, Fe and Co too low in energy beside many of their compounds, so one that has been made can seem unstable, most of all where that element is among its competing phases.", "r²SCAN can give a metal moments that are too large, or that the real one lacks, and can choose the wrong order."], "caution": "The crystal's structure or ground state is in some doubt; see the notes after the results.", "structure": {"cell": {"a": 3.514, "c": 14.075}, "sites": [["V", "1a", 0, 0, 0], ["Fe", "1b", 0, 0, 0.5], ["Fe", "2g", 0, 0, 0.2516], ["Ni", "1c", 0.5, 0.5, 0], ["Ni", "1d", 0.5, 0.5, 0.5], ["Ni", "2h", 0.5, 0.5, 0.2496], ["Ni", "4i", 0, 0.5, 0.1242], ["Ni", "4i", 0, 0.5, 0.3751]], "relaxed_in": "r²SCAN", "starting_structure": "a calculated one from the Alexandria database"}, "values": {"is_altermagnet": false, "largest_spin_moment_within_a_sphere_μB": 3.24}, "ground_state": {"method": "r²SCAN", "program": "dft", "energy_above_hull_meV_per_atom": 15, "magnetic_order": "antiferromagnetic", "kind_of_order_is_decided_in_this_method": false}, "notes_on_the_results": {"notes": ["In the calculated order, spins are parallel out to 6.99 Å, and opposed in 1/5 of the Ni3–Ni3 pairs at 7.03 Å and in none of the Ni5–Ni5 pairs at 7.03 Å. That leaves out the Ni atoms with smaller moments. An element's sites are numbered as they come in the structure. The real crystal's pattern can be another.", "It isn't an altermagnet, since a translation takes one spin's atoms to the other's, which makes the two spins' bands the same at every k-point. None of the orders that were searched is one.", "The remaining notes are on the crystal's structure and ground state.", "The magnetic order is undecided, since the lowest states are too close to rank with confidence."]}}